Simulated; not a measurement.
{"series": "the reactions of one O vacancy (at O141, a vacancy of O) in a stack of GeO₂ on Ge(001), by the reagent", "what_changes": "the reagent", "about": "These values are gathered from the members' own records, and the series may have further members that aren't given here. A pair of members is compared in the methods that have both. The methods disagree on it if two put it in opposite orders, each by more than any stated margin, and it's otherwise too close to tell if one is within that margin. Signs are counted likewise. A percentage is null where the mean size is within the margin. Agreement between methods doesn't show that they're right.", "quantities": [{"quantity": "the barrier from the start, in eV", "methods_and_checks": [{"for": ["H that leaves"], "about": "Plane-wave PAW DFT, with waves that fade out about a cutoff of 510 eV and end at 561, the one k-point (¼, ¼, ¼) and 0.01 eV of Gaussian smearing. A learned potential proposed each route, and r²SCAN and HSE06 each relaxed its ends and its elastic band, unless a member's note says otherwise. The other hybrids are single points on HSE06's path, and the other functionals on r²SCAN's. Each member has its own lowest route, so the partner atoms can differ, as well as what the series changes. A route has a start and an end. Each is this route's own local minimum, with the reactants or the products side by side, and their lowest form can lie well under it. Against 10 measured activation energies of H₂'s reaction with dangling bonds and of the H's loss, with zero-point terms, HSE06 was 0.35 eV off on average (16% of their size). That missed our marks, but beat predicting no change between like cases. The others' mean misses were: HISS 0.36 eV (17%), r²SCAN 0.39 eV (18%). At the Si and Ge of a channel, its barriers counted from H₂ in the gas were on average 0.33 eV too low (21%), and its energies to free an H atom 0.48 eV too high (18%). Some of the measured barriers count from H₂ dissolved in the oxide, which could move that first error by 0.1 eV (6%) either way. Those are all in Si, SiGe, SiC or SiO₂, and no other material's, passivant's or step's energy was checked."}, {"for": ["HF", "H₂", "H₂O"], "about": "Plane-wave PAW DFT, with waves that fade out about a cutoff of 510 eV and end at 561, the one k-point (¼, ¼, ¼) and 0.01 eV of Gaussian smearing. A learned potential proposed each route, and r²SCAN and HSE06 each relaxed its ends and its elastic band, unless a member's note says otherwise. The other hybrids are single points on HSE06's path, and the other functionals on r²SCAN's. Each member has its own lowest route, so the partner atoms can differ, as well as what the series changes. A route has a start and an end. Each is this route's own local minimum, with the reactants or the products side by side, and their lowest form can lie well under it. A site alone was relaxed once from the clean stack's structure, with no search for lower forms. Against 10 measured activation energies of H₂'s reaction with dangling bonds and of the H's loss, with zero-point terms, HSE06 was 0.35 eV off on average (16% of their size). That missed our marks, but beat predicting no change between like cases. The others' mean misses were: HISS 0.36 eV (17%), r²SCAN 0.39 eV (18%). At the Si and Ge of a channel, its barriers counted from H₂ in the gas were on average 0.33 eV too low (21%), and its energies to free an H atom 0.48 eV too high (18%). Some of the measured barriers count from H₂ dissolved in the oxide, which could move that first error by 0.1 eV (6%) either way. Those are all in Si, SiGe, SiC or SiO₂, and no other material's, passivant's or step's energy was checked."}], "members": [{"member": "H that leaves", "note": "The step is Ge–H–Ge → Ge–Ge + H on a nearby anion, in a cell of charge +1. In r²SCAN another route's end, with the products placed otherwise, lies 0.18 eV under this one's, so the barrier from there is that much higher.", "HSE06": 1.35, "HISS": 1.58, "r²SCAN": 1.32}, {"member": "HF", "note": "The step is Ge–Ge + HF → Ge–F + H–Ge. In r²SCAN another route's start, with the reactants placed otherwise, lies 0.10 eV under this one's, so the barrier from there is that much higher.", "HSE06": 2.17, "HISS": 2.35, "r²SCAN": 2.01, "r²SCAN+rVV10": 2.0, "RPBE": 1.9}, {"member": "H₂", "note": "The step is Ge–Ge + H₂ → Ge–H + H–Ge. In HSE06 and r²SCAN an atom over 5 Å away moves by over 0.4 Å between the ends, so the energies may include a change in the stack itself.", "HSE06": 2.63, "HISS": 2.85, "r²SCAN": 2.54, "r²SCAN+rVV10": 2.53, "RPBE": 2.43}, {"member": "H₂O", "note": "The step is Ge–Ge + H₂O → Ge–OH + H–Ge. An H lies between its bonds at only one of HSE06's and r²SCAN's tops. So r²SCAN's zero-point terms may not suit the hybrids' barriers, and neither the hybrids' rates nor an isotope ratio is given.", "HSE06": 1.71, "HISS": 1.89, "r²SCAN": 1.58, "r²SCAN+rVV10": 1.55, "RPBE": 1.48}], "agreement": {"margin": 0.05, "all methods": {"on_each_member's_sign": {"agree": 4, "disagree": 0}, "on_each_pair's_order": {"agree": 6, "disagree": 0}}, "HISS against HSE06": {"on_each_member's_sign": {"agree": 4, "disagree": 0}, "on_each_pair's_order": {"agree": 6, "disagree": 0}, "mean_difference": 0.203, "mean_absolute_difference_as_percent_of_the_mean_size": 10.3, "mean_absolute_difference_in_changes_between_members_as_percent_of_their_mean_size": 4.4}, "r²SCAN against HSE06": {"on_each_member's_sign": {"agree": 4, "disagree": 0}, "on_each_pair's_order": {"agree": 6, "disagree": 0}, "mean_difference": -0.102, "mean_absolute_difference_as_percent_of_the_mean_size": 5.2, "mean_absolute_difference_in_changes_between_members_as_percent_of_their_mean_size": 10.0}, "r²SCAN+rVV10 against HSE06": {"on_each_member's_sign": {"agree": 3, "disagree": 0}, "on_each_pair's_order": {"agree": 3, "disagree": 0}, "mean_difference": -0.143, "mean_absolute_difference_as_percent_of_the_mean_size": 6.6, "mean_absolute_difference_in_changes_between_members_as_percent_of_their_mean_size": 7.6}, "RPBE against HSE06": {"on_each_member's_sign": {"agree": 3, "disagree": 0}, "on_each_pair's_order": {"agree": 3, "disagree": 0}, "mean_difference": -0.233, "mean_absolute_difference_as_percent_of_the_mean_size": 10.8, "mean_absolute_difference_in_changes_between_members_as_percent_of_their_mean_size": 7.6}}}, {"quantity": "the reverse barrier, in eV", "methods_and_checks": [{"for": ["H that leaves"], "about": "Plane-wave PAW DFT, with waves that fade out about a cutoff of 510 eV and end at 561, the one k-point (¼, ¼, ¼) and 0.01 eV of Gaussian smearing. A learned potential proposed each route, and r²SCAN and HSE06 each relaxed its ends and its elastic band, unless a member's note says otherwise. The other hybrids are single points on HSE06's path, and the other functionals on r²SCAN's. Each member has its own lowest route, so the partner atoms can differ, as well as what the series changes. A route has a start and an end. Each is this route's own local minimum, with the reactants or the products side by side, and their lowest form can lie well under it. Against 10 measured activation energies of H₂'s reaction with dangling bonds and of the H's loss, with zero-point terms, HSE06 was 0.35 eV off on average (16% of their size). That missed our marks, but beat predicting no change between like cases. The others' mean misses were: HISS 0.36 eV (17%), r²SCAN 0.39 eV (18%). At the Si and Ge of a channel, its barriers counted from H₂ in the gas were on average 0.33 eV too low (21%), and its energies to free an H atom 0.48 eV too high (18%). Some of the measured barriers count from H₂ dissolved in the oxide, which could move that first error by 0.1 eV (6%) either way. Those are all in Si, SiGe, SiC or SiO₂, and no other material's, passivant's or step's energy was checked."}, {"for": ["HF", "H₂", "H₂O"], "about": "Plane-wave PAW DFT, with waves that fade out about a cutoff of 510 eV and end at 561, the one k-point (¼, ¼, ¼) and 0.01 eV of Gaussian smearing. A learned potential proposed each route, and r²SCAN and HSE06 each relaxed its ends and its elastic band, unless a member's note says otherwise. The other hybrids are single points on HSE06's path, and the other functionals on r²SCAN's. Each member has its own lowest route, so the partner atoms can differ, as well as what the series changes. A route has a start and an end. Each is this route's own local minimum, with the reactants or the products side by side, and their lowest form can lie well under it. A site alone was relaxed once from the clean stack's structure, with no search for lower forms. Against 10 measured activation energies of H₂'s reaction with dangling bonds and of the H's loss, with zero-point terms, HSE06 was 0.35 eV off on average (16% of their size). That missed our marks, but beat predicting no change between like cases. The others' mean misses were: HISS 0.36 eV (17%), r²SCAN 0.39 eV (18%). At the Si and Ge of a channel, its barriers counted from H₂ in the gas were on average 0.33 eV too low (21%), and its energies to free an H atom 0.48 eV too high (18%). Some of the measured barriers count from H₂ dissolved in the oxide, which could move that first error by 0.1 eV (6%) either way. Those are all in Si, SiGe, SiC or SiO₂, and no other material's, passivant's or step's energy was checked."}], "members": [{"member": "H that leaves", "note": "The step is Ge–H–Ge → Ge–Ge + H on a nearby anion, in a cell of charge +1. In r²SCAN another route's end, with the products placed otherwise, lies 0.18 eV under this one's, so the barrier from there is that much higher.", "HSE06": 2.49, "HISS": 2.65, "r²SCAN": 2.4}, {"member": "HF", "note": "The step is Ge–Ge + HF → Ge–F + H–Ge. In r²SCAN another route's start, with the reactants placed otherwise, lies 0.10 eV under this one's, so the barrier from there is that much higher.", "HSE06": 1.6, "HISS": 1.77, "r²SCAN": 1.59, "r²SCAN+rVV10": 1.59, "RPBE": 1.49}, {"member": "H₂", "note": "The step is Ge–Ge + H₂ → Ge–H + H–Ge. In HSE06 and r²SCAN an atom over 5 Å away moves by over 0.4 Å between the ends, so the energies may include a change in the stack itself.", "HSE06": 2.0, "HISS": 2.16, "r²SCAN": 1.96, "r²SCAN+rVV10": 1.97, "RPBE": 1.92}, {"member": "H₂O", "note": "The step is Ge–Ge + H₂O → Ge–OH + H–Ge. An H lies between its bonds at only one of HSE06's and r²SCAN's tops. So r²SCAN's zero-point terms may not suit the hybrids' barriers, and neither the hybrids' rates nor an isotope ratio is given.", "HSE06": 0.86, "HISS": 1.03, "r²SCAN": 0.78, "r²SCAN+rVV10": 0.76, "RPBE": 0.66}], "agreement": {"margin": 0.05, "all methods": {"on_each_member's_sign": {"agree": 4, "disagree": 0}, "on_each_pair's_order": {"agree": 6, "disagree": 0}}, "HISS against HSE06": {"on_each_member's_sign": {"agree": 4, "disagree": 0}, "on_each_pair's_order": {"agree": 6, "disagree": 0}, "mean_difference": 0.165, "mean_absolute_difference_as_percent_of_the_mean_size": 9.5, "mean_absolute_difference_in_changes_between_members_as_percent_of_their_mean_size": 0.8}, "r²SCAN against HSE06": {"on_each_member's_sign": {"agree": 4, "disagree": 0}, "on_each_pair's_order": {"agree": 6, "disagree": 0}, "mean_difference": -0.055, "mean_absolute_difference_as_percent_of_the_mean_size": 3.2, "mean_absolute_difference_in_changes_between_members_as_percent_of_their_mean_size": 5.3}, "r²SCAN+rVV10 against HSE06": {"on_each_member's_sign": {"agree": 3, "disagree": 0}, "on_each_pair's_order": {"agree": 3, "disagree": 0}, "mean_difference": -0.0467, "mean_absolute_difference_as_percent_of_the_mean_size": 3.1, "mean_absolute_difference_in_changes_between_members_as_percent_of_their_mean_size": 7.9}, "RPBE against HSE06": {"on_each_member's_sign": {"agree": 3, "disagree": 0}, "on_each_pair's_order": {"agree": 3, "disagree": 0}, "mean_difference": -0.13, "mean_absolute_difference_as_percent_of_the_mean_size": 8.7, "mean_absolute_difference_in_changes_between_members_as_percent_of_their_mean_size": 10.5}}}, {"quantity": "the reaction energy, in eV", "methods_and_checks": [{"for": ["H that leaves"], "about": "Plane-wave PAW DFT, with waves that fade out about a cutoff of 510 eV and end at 561, the one k-point (¼, ¼, ¼) and 0.01 eV of Gaussian smearing. A learned potential proposed each route, and r²SCAN and HSE06 each relaxed its ends and its elastic band, unless a member's note says otherwise. The other hybrids are single points on HSE06's path, and the other functionals on r²SCAN's. Each member has its own lowest route, so the partner atoms can differ, as well as what the series changes. A route has a start and an end. Each is this route's own local minimum, with the reactants or the products side by side, and their lowest form can lie well under it. Against 10 measured activation energies of H₂'s reaction with dangling bonds and of the H's loss, with zero-point terms, HSE06 was 0.35 eV off on average (16% of their size). That missed our marks, but beat predicting no change between like cases. The others' mean misses were: HISS 0.36 eV (17%), r²SCAN 0.39 eV (18%). At the Si and Ge of a channel, its barriers counted from H₂ in the gas were on average 0.33 eV too low (21%), and its energies to free an H atom 0.48 eV too high (18%). Some of the measured barriers count from H₂ dissolved in the oxide, which could move that first error by 0.1 eV (6%) either way. Those are all in Si, SiGe, SiC or SiO₂, and no other material's, passivant's or step's energy was checked."}, {"for": ["HF", "H₂", "H₂O"], "about": "Plane-wave PAW DFT, with waves that fade out about a cutoff of 510 eV and end at 561, the one k-point (¼, ¼, ¼) and 0.01 eV of Gaussian smearing. A learned potential proposed each route, and r²SCAN and HSE06 each relaxed its ends and its elastic band, unless a member's note says otherwise. The other hybrids are single points on HSE06's path, and the other functionals on r²SCAN's. Each member has its own lowest route, so the partner atoms can differ, as well as what the series changes. A route has a start and an end. Each is this route's own local minimum, with the reactants or the products side by side, and their lowest form can lie well under it. A site alone was relaxed once from the clean stack's structure, with no search for lower forms. Against 10 measured activation energies of H₂'s reaction with dangling bonds and of the H's loss, with zero-point terms, HSE06 was 0.35 eV off on average (16% of their size). That missed our marks, but beat predicting no change between like cases. The others' mean misses were: HISS 0.36 eV (17%), r²SCAN 0.39 eV (18%). At the Si and Ge of a channel, its barriers counted from H₂ in the gas were on average 0.33 eV too low (21%), and its energies to free an H atom 0.48 eV too high (18%). Some of the measured barriers count from H₂ dissolved in the oxide, which could move that first error by 0.1 eV (6%) either way. Those are all in Si, SiGe, SiC or SiO₂, and no other material's, passivant's or step's energy was checked."}], "members": [{"member": "H that leaves", "note": "The step is Ge–H–Ge → Ge–Ge + H on a nearby anion, in a cell of charge +1. In r²SCAN another route's end, with the products placed otherwise, lies 0.18 eV under this one's, so the barrier from there is that much higher.", "HSE06": -1.14, "HISS": -1.07, "r²SCAN": -1.09}, {"member": "HF", "note": "The step is Ge–Ge + HF → Ge–F + H–Ge. In r²SCAN another route's start, with the reactants placed otherwise, lies 0.10 eV under this one's, so the barrier from there is that much higher.", "HSE06": 0.57, "HISS": 0.58, "r²SCAN": 0.42, "r²SCAN+rVV10": 0.41, "RPBE": 0.41}, {"member": "H₂", "note": "The step is Ge–Ge + H₂ → Ge–H + H–Ge. In HSE06 and r²SCAN an atom over 5 Å away moves by over 0.4 Å between the ends, so the energies may include a change in the stack itself.", "HSE06": 0.63, "HISS": 0.69, "r²SCAN": 0.58, "r²SCAN+rVV10": 0.56, "RPBE": 0.51}, {"member": "H₂O", "note": "The step is Ge–Ge + H₂O → Ge–OH + H–Ge. An H lies between its bonds at only one of HSE06's and r²SCAN's tops. So r²SCAN's zero-point terms may not suit the hybrids' barriers, and neither the hybrids' rates nor an isotope ratio is given.", "HSE06": 0.86, "HISS": 0.86, "r²SCAN": 0.8, "r²SCAN+rVV10": 0.79, "RPBE": 0.81}], "agreement": {"margin": 0.05, "all methods": {"on_each_member's_sign": {"agree": 4, "disagree": 0}, "on_each_pair's_order": {"agree": 6, "disagree": 0}}, "HISS against HSE06": {"on_each_member's_sign": {"agree": 4, "disagree": 0}, "on_each_pair's_order": {"agree": 6, "disagree": 0}, "mean_difference": 0.035, "mean_absolute_difference_as_percent_of_the_mean_size": 4.4, "mean_absolute_difference_in_changes_between_members_as_percent_of_their_mean_size": 4.3}, "r²SCAN against HSE06": {"on_each_member's_sign": {"agree": 4, "disagree": 0}, "on_each_pair's_order": {"agree": 6, "disagree": 0}, "mean_difference": -0.0525, "mean_absolute_difference_as_percent_of_the_mean_size": 9.7, "mean_absolute_difference_in_changes_between_members_as_percent_of_their_mean_size": 10.1}, "r²SCAN+rVV10 against HSE06": {"on_each_member's_sign": {"agree": 3, "disagree": 0}, "on_each_pair's_order": {"agree": 3, "disagree": 0}, "mean_difference": -0.1, "mean_absolute_difference_as_percent_of_the_mean_size": 14.6, "mean_absolute_difference_in_changes_between_members_as_percent_of_their_mean_size": 31.0}, "RPBE against HSE06": {"on_each_member's_sign": {"agree": 3, "disagree": 0}, "on_each_pair's_order": {"agree": 3, "disagree": 0}, "mean_difference": -0.11, "mean_absolute_difference_as_percent_of_the_mean_size": 16.0, "mean_absolute_difference_in_changes_between_members_as_percent_of_their_mean_size": 37.9}}}, {"quantity": "the top's height over the separated reactants, with the site neutral, any molecule in the gas and any carrier at the band edge of Ge, in eV", "methods_and_checks": ["Plane-wave PAW DFT, with waves that fade out about a cutoff of 510 eV and end at 561, the one k-point (¼, ¼, ¼) and 0.01 eV of Gaussian smearing. A learned potential proposed each route, and r²SCAN and HSE06 each relaxed its ends and its elastic band, unless a member's note says otherwise. The other hybrids are single points on HSE06's path, and the other functionals on r²SCAN's. Each member has its own lowest route, so the partner atoms can differ, as well as what the series changes. A route has a start and an end. Each is this route's own local minimum, with the reactants or the products side by side, and their lowest form can lie well under it. A site alone was relaxed once from the clean stack's structure, with no search for lower forms. Against 10 measured activation energies of H₂'s reaction with dangling bonds and of the H's loss, with zero-point terms, HSE06 was 0.35 eV off on average (16% of their size). That missed our marks, but beat predicting no change between like cases. The others' mean misses were: HISS 0.36 eV (17%), r²SCAN 0.39 eV (18%). At the Si and Ge of a channel, its barriers counted from H₂ in the gas were on average 0.33 eV too low (21%), and its energies to free an H atom 0.48 eV too high (18%). Some of the measured barriers count from H₂ dissolved in the oxide, which could move that first error by 0.1 eV (6%) either way. Those are all in Si, SiGe, SiC or SiO₂, and no other material's, passivant's or step's energy was checked."], "members": [{"member": "HF", "note": "The step is Ge–Ge + HF → Ge–F + H–Ge. In r²SCAN another route's start, with the reactants placed otherwise, lies 0.10 eV under this one's, so the barrier from there is that much higher.", "HSE06": 2.13, "HISS": 2.28, "r²SCAN": 1.76, "r²SCAN+rVV10": 1.58, "RPBE": 2.25}, {"member": "H₂", "note": "The step is Ge–Ge + H₂ → Ge–H + H–Ge. In HSE06 and r²SCAN an atom over 5 Å away moves by over 0.4 Å between the ends, so the energies may include a change in the stack itself.", "HSE06": 2.88, "HISS": 3.06, "r²SCAN": 2.72, "r²SCAN+rVV10": 2.61, "RPBE": 2.96}, {"member": "H₂O", "note": "The step is Ge–Ge + H₂O → Ge–OH + H–Ge. An H lies between its bonds at only one of HSE06's and r²SCAN's tops. So r²SCAN's zero-point terms may not suit the hybrids' barriers, and neither the hybrids' rates nor an isotope ratio is given.", "HSE06": 1.91, "HISS": 2.03, "r²SCAN": 1.53, "r²SCAN+rVV10": 1.27, "RPBE": 2.18}], "agreement": {"margin": 0.05, "all methods": {"on_each_member's_sign": {"agree": 3, "disagree": 0}, "on_each_pair's_order": {"agree": 3, "disagree": 0}}, "HISS against HSE06": {"on_each_member's_sign": {"agree": 3, "disagree": 0}, "on_each_pair's_order": {"agree": 3, "disagree": 0}, "mean_difference": 0.15, "mean_absolute_difference_as_percent_of_the_mean_size": 6.5, "mean_absolute_difference_in_changes_between_members_as_percent_of_their_mean_size": 6.2}, "r²SCAN against HSE06": {"on_each_member's_sign": {"agree": 3, "disagree": 0}, "on_each_pair's_order": {"agree": 3, "disagree": 0}, "mean_difference": -0.303, "mean_absolute_difference_as_percent_of_the_mean_size": 13.2, "mean_absolute_difference_in_changes_between_members_as_percent_of_their_mean_size": 22.7}, "r²SCAN+rVV10 against HSE06": {"on_each_member's_sign": {"agree": 3, "disagree": 0}, "on_each_pair's_order": {"agree": 3, "disagree": 0}, "mean_difference": -0.487, "mean_absolute_difference_as_percent_of_the_mean_size": 21.1, "mean_absolute_difference_in_changes_between_members_as_percent_of_their_mean_size": 38.1}, "RPBE against HSE06": {"on_each_member's_sign": {"agree": 3, "disagree": 0}, "on_each_pair's_order": {"agree": 3, "disagree": 0}, "mean_difference": 0.157, "mean_absolute_difference_as_percent_of_the_mean_size": 6.8, "mean_absolute_difference_in_changes_between_members_as_percent_of_their_mean_size": 19.6}}}]}